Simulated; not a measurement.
{"formula": "Sr2AuIn2", "space_group": "C2/m", "property": "relaxed structure and formation energy", "method": {"name": "r²SCAN", "program": "our DFT code", "known_error": "On alloys and other crystals with few anions or none in our tests, it missed measured formation enthalpies by 0.05 eV per atom and volumes by 1.5% on average. Its competing phases and elements may have used any of our builds. Put on one zero, their energies agreed within 0.13 meV per atom in nine of ten, but about one magnetic run in fifty ended in another state."}, "notes": ["DFT took every step of the relaxation. No distortion of lower symmetry was looked for, except any that an order of spins or orbitals brings, so the crystal may be unstable against one.", "The values with spin–orbit coupling rest on a further run, with no atom moved. All the others leave it out. In our tests on six compounds, our DFT code and VASP differed by 0.01 eV per atom on average in the coupling's effect on the formation energy.", "The hull is built from a list of measured and predicted phases of these elements, in the same method. Most of those were relaxed by a learned potential and then loosely by DFT, which in a few left the potential's cell as it was.", "In our tests the cohesive energies of 22 transition metals missed by 0.4 eV per atom on average, and a compound carries its elements' errors in proportion.", "The states at the Fermi level are averaged over about 0.1 eV.", "A label such as Sr1 counts that element's sites, in the structure's order.", "The formation energy is relative to fcc Sr (ferromagnetic in r²SCAN, unlike the real metal; the moments lower that metal by about 8 meV per Sr atom), fcc Au and tetragonal In.", "Our list of phases has no other structure of this formula, so none was compared."], "values": {"formation_energy_eV_per_atom": -0.634, "energy_above_hull_meV_per_atom": 68, "cohesive_energy_eV_per_atom": 3.0, "band_gap_eV": 0.0, "states_at_fermi_level_per_eV_per_atom": 0.61, "unenhanced_sommerfeld_coefficient_mJ_per_K2_per_mol_of_atoms": 1.44, "density_g_per_cm3": 6.6, "volume_Å3_per_atom": 30.27, "magnetic_order": "none", "formation_energy_with_spin_orbit_eV_per_atom": -0.644, "band_gap_with_spin_orbit_eV": 0.0, "states_at_fermi_level_with_spin_orbit_per_eV_per_atom": 0.61, "dimensions_of_bonding": 3, "is_polar": false, "nearest_neighbours_Å": {"Au–In": 2.82, "Sr–Au": 3.35, "Sr–In": 3.39}, "neighbours": {"Sr1": "4 Au (1 at 3.35, 2 at 3.44 and 1 at 3.77 Å), 7 In at 3.46 to 3.67 Å and 4 Sr (1 at 4.05, 1 at 4.09 and 2 at 4.16 Å)", "Sr2": "6 In at 3.39 to 3.59 Å, 2 Au at 3.54 Å and 6 Sr at 4.05 to 4.35 Å", "Au": "4 In (2 at 2.82, 1 at 2.84 and 1 at 3.02 Å) and 6 Sr at 3.35 to 3.77 Å", "In1": "3 Au (2 at 2.82 and 1 at 3.02 Å), 1 In at 3.22 Å and 6 Sr at 3.46 to 3.67 Å", "In2": "1 Au at 2.84 Å, 1 In at 2.93 Å (Au–In–In 116°) and 7 Sr at 3.39 to 3.59 Å"}, "lowest_mixture_of_other_formulas": [{"formula": "SrIn2", "space_group": "P6_3/mmc", "share_of_atoms": 0.6, "formation_energy_eV_per_atom": -0.621, "structure_is_from": "the Materials Project"}, {"formula": "SrAu", "space_group": "P2_1/m", "share_of_atoms": 0.4, "formation_energy_eV_per_atom": -0.822, "structure_is_from": "the Materials Project"}], "energy_above_that_mixture_meV_per_atom": 68}, "structure": {"cell": {"a": 11.538, "b": 4.882, "c": 12.043, "beta": 116.8}, "sites": [["Sr", "4i", 0.0071, 0, 0.3332], ["Sr", "4i", 0.1937, 0, 0.1174], ["Au", "4i", 0.2795, 0, 0.6598], ["In", "4i", 0.3439, 0, 0.4431], ["In", "4i", 0.4861, 0, 0.1149]], "relaxed_in": "r²SCAN", "before_relaxation": {"source": "a calculated one from the Alexandria database", "space_group": "C2/m", "cell": {"a": 11.625, "b": 4.881, "c": 12.105, "beta": 116.11}, "sites": [["Sr", "4i", 0.005, 0, 0.3321], ["Sr", "4i", 0.1922, 0, 0.1172], ["Au", "4i", 0.2829, 0, 0.6641], ["In", "4i", 0.344, 0, 0.4441], ["In", "4i", 0.4821, 0, 0.1144]]}}, "notes_on_the_results": {"notes": ["No lower state came from starting with parallel or opposed spins."]}, "run_times": {"relaxation_and_ground_state": ["The learned potential PET-MAD, first guess at the structure, which DFT may not use (10 atoms): 11 s on 4 vCPUs (AMD EPYC).", "Our DFT code, r²SCAN single point, 6 runs (10 atoms): from 13 s (120 k-points, light settings) to 30 s (40 k-points, spin-polarised) on 4 vCPUs (AMD EPYC), summing to 1.9 min.", "Our DFT code, r²SCAN single point, 16 runs: from 7 s (10 atoms, 120 k-points, spin-polarised, light settings) to 38 s (20 atoms, 64 k-points, spin-polarised, light settings) on 16 vCPUs, summing to 4.4 min.", "Our DFT code, r²SCAN relaxation, 3 runs (10 atoms): from 9 s (64 k-points, 4 steps) to 12 s (128 k-points, 6 steps) on 16 vCPUs (AMD EPYC), summing to 31 s.", "Our DFT code, r²SCAN single point with band energies (10 atoms, 192 k-points, bands at 241 k-points): 27 s on 16 vCPUs (AMD EPYC).", "Our DFT code, r²SCAN single point with density of states (10 atoms, 64 k-points, 512-point k-mesh for the density of states): 13 s on 16 vCPUs (AMD EPYC).", "Our DFT code, r²SCAN+SOC single point with density of states (10 atoms, 64 k-points, 512-point k-mesh for the density of states): 41 s on 16 vCPUs (AMD EPYC).", "Together these used 1.8 vCPU-hours."]}}